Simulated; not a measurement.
{"formula": "CsBiSeS", "space_group": "R3m", "property": "band gap", "method": {"name": "HSE06, without phonons or spin–orbit coupling, but for the values that name the coupling", "program": "dft", "known_error": "In our tests on 56 compounds of Tl, Pb or Bi, HSE06 without spin–orbit coupling missed the measured gap by 0.5 eV on average, and was usually too wide."}, "notes": ["HSE06's band edges were sought on its k-mesh, at points where the ground state's bands lie at or near their edges, and where its own levels pointed to a narrower gap. So a place that symmetry doesn't fix is usually taken from those bands, and is only rough.", "The change that spin–orbit coupling makes to the gap is from HSE06 made self-consistent with it.", "In our tests on 16 gaps under 4 eV, HSE06 with the coupling was 0.2 eV narrower than measured on average, and it can be 1 eV narrower in an ionic crystal.", "Coordinates of k are in the reciprocal axes of the conventional cell."], "values": {"band_gap_eV": 1.8, "gap_type": "indirect", "valence_top_at": "near k = (0.29, 0.36, 1)", "conduction_bottom_at": "zone-boundary point k = (0, 0, 1.5)", "least_direct_gap_eV": 2.14, "least_direct_gap_at": "zone-boundary point k = (0, 0, 1.5)", "band_gap_with_spin_orbit_eV": 1.26, "least_direct_gap_with_spin_orbit_eV": 1.6}, "structure": {"cell": {"a": 4.21, "c": 24.851}, "sites": [["Cs", "3a", 0, 0, 0], ["Bi", "3a", 0, 0, 0.1622], ["Se", "3a", 0, 0, 0.5625], ["S", "3a", 0, 0, 0.7671]], "relaxed_in": "r²SCAN+rVV10", "starting_structure": "a calculated one from the Alexandria database"}, "ground_state": {"method": "r²SCAN+rVV10", "program": "dft", "energy_above_hull_meV_per_atom": 15, "band_gap_eV": 1.48, "band_gap_with_spin_orbit_eV": 0.98, "magnetic_order": "none"}, "run_times": {"this_property": ["HSE06 single point with band energies, 2 runs (4 atoms, bands at 2 k-points): 19 s (32 k-points) and 54 s (196 k-points) on 16 vCPUs (Intel Xeon).", "HSE06+SOC single point with band energies (4 atoms, 32 k-points, bands at 2 k-points): 56 s on 16 vCPUs (Intel Xeon).", "Together these used 34 vCPU-minutes."]}}